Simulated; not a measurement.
{"series": "S, at the dangling bond that H113 leaves in a stack of SiO₂ on Si(001) (model 3), and in stacks of the same bonding, by the channel's share of Ge", "what_changes": "the channel's share of Ge", "about": "These values are gathered from the members' own records, and the series may have further members that aren't given here. A pair of members is compared in the methods that have both. The methods disagree on it if two put it in opposite orders, each by more than any stated margin, and it's otherwise too close to tell if one is within that margin. Signs are counted likewise. A percentage is null where the mean size is within the margin. Agreement between methods doesn't show that they're right.", "quantities": [{"quantity": "the binding energy against the free atoms or radicals, in eV, with the Fermi level at mid-gap in the material that each member names", "methods_and_checks": [{"for": ["25%: a dangling bond on Si, backed by three O, with Si₀.₇₅Ge₀.₂₅"], "about": "Plane-wave PAW DFT, with waves that fade out about a cutoff of 510 eV and end at 561, the one k-point (¼, ¼, ¼) and 0.01 eV of Gaussian smearing. The meta-GGA r²SCAN and the screened hybrid HSE06 each relaxed all the atoms, at a fixed lattice. The learned potential PET-MAD proposed the forms. Each defect is in its lowest held charge, and a group such as OH is whole unless a note says otherwise. A layer's band edges are calculated apart, in the same functional on a k-mesh, and lined up by the potential at its inner atoms. They are the bulk material's, and lack a thin layer's confinement, though a monolayer's are those of the lone sheet. A crystal's have r²SCAN's shift from spin–orbit coupling, which nothing else has, and a glass's lie in the tails of its bands. Against 10 measured activation energies of H₂'s reaction with dangling bonds and of the H's loss, with zero-point terms, HSE06 was 0.35 eV off on average (16% of their size). That missed our marks, but beat predicting no change between like cases. The others' mean misses were: HISS 0.36 eV (17%), r²SCAN 0.39 eV (18%). At the Si and Ge of a channel, its barriers counted from H₂ in the gas were on average 0.33 eV too low (21%), and its energies to free an H atom 0.48 eV too high (18%). Some of the measured barriers count from H₂ dissolved in the oxide, which could move that first error by 0.1 eV (6%) either way. Those are all in Si, SiGe, SiC or SiO₂, and no other material's, passivant's or step's energy was checked. r²SCAN's anharmonic X–H stretches were on average 2.6% from 12 measured ones, some of them on free surfaces. That failed our check, as it did no better between like cases than predicting no change. Against 10 measured levels of dangling bonds at Si and SiC under SiO₂, HSE06 was 0.58 eV off on average (28% of the gap). That failed our check, as it did no better between like cases than predicting no change. On Si its +1/0 levels were on average 0.31 eV too low (28%), and its 0/−1 levels 0.13 eV too high (12%). On SiC those of a C adatom over a second-layer C, which may not be the measured centre, were 2.01 eV too high (62%). Against 46 measured levels of main-group defects in bulk crystals, placed in the middle of such stacks' channels, HSE06 gave a value for 43, and was 0.13 eV off on average (7% of the gap). That missed our marks, but beat predicting no change between like cases. Against 24 measured levels of transition metals placed likewise, HSE06 was 0.18 eV off on average (13% of the gap). That passed our check. Against 9 measured levels in insulators, which are less surely assigned, HSE06 gave a value for 7, and was 0.54 eV off on average (8% of the insulator's calculated gap), mostly too low. That missed our marks, but beat predicting no change between like cases. Against 36 measured valence offsets at insulators, HSE06 was 0.73 eV off on average (36% of their size), mostly too low. That missed our marks, but beat predicting no change between like cases. HSE06's isotropic hyperfine couplings were a median of 22% from 9 measured ones. That missed our marks, but beat predicting no change between like cases. On SiO₂ on strained Si₀.₇₅Ge₀.₂₅(001): The disorder of so small a cell leaves a built-in field of about 0.5 V/nm in the film, in HSE06, which shifts its levels with depth. The alloy's order has two planes of pure Si and two of half Ge in turn, which a trend with depth will follow. The three planes beside interface 2 have no Ge."}, {"for": ["50%: a dangling bond on Si, backed by three O, with Si₀.₅Ge₀.₅"], "about": "Plane-wave PAW DFT, with waves that fade out about a cutoff of 510 eV and end at 561, the one k-point (¼, ¼, ¼) and 0.01 eV of Gaussian smearing. The meta-GGA r²SCAN and the screened hybrid HSE06 each relaxed all the atoms, at a fixed lattice. The learned potential PET-MAD proposed the forms. Each defect is in its lowest held charge, and a group such as OH is whole unless a note says otherwise. A layer's band edges are calculated apart, in the same functional on a k-mesh, and lined up by the potential at its inner atoms. They are the bulk material's, and lack a thin layer's confinement, though a monolayer's are those of the lone sheet. A crystal's have r²SCAN's shift from spin–orbit coupling, which nothing else has, and a glass's lie in the tails of its bands. Against 10 measured activation energies of H₂'s reaction with dangling bonds and of the H's loss, with zero-point terms, HSE06 was 0.35 eV off on average (16% of their size). That missed our marks, but beat predicting no change between like cases. The others' mean misses were: HISS 0.36 eV (17%), r²SCAN 0.39 eV (18%). At the Si and Ge of a channel, its barriers counted from H₂ in the gas were on average 0.33 eV too low (21%), and its energies to free an H atom 0.48 eV too high (18%). Some of the measured barriers count from H₂ dissolved in the oxide, which could move that first error by 0.1 eV (6%) either way. Those are all in Si, SiGe, SiC or SiO₂, and no other material's, passivant's or step's energy was checked. r²SCAN's anharmonic X–H stretches were on average 2.6% from 12 measured ones, some of them on free surfaces. That failed our check, as it did no better between like cases than predicting no change. Against 10 measured levels of dangling bonds at Si and SiC under SiO₂, HSE06 was 0.58 eV off on average (28% of the gap). That failed our check, as it did no better between like cases than predicting no change. On Si its +1/0 levels were on average 0.31 eV too low (28%), and its 0/−1 levels 0.13 eV too high (12%). On SiC those of a C adatom over a second-layer C, which may not be the measured centre, were 2.01 eV too high (62%). Against 46 measured levels of main-group defects in bulk crystals, placed in the middle of such stacks' channels, HSE06 gave a value for 43, and was 0.13 eV off on average (7% of the gap). That missed our marks, but beat predicting no change between like cases. Against 24 measured levels of transition metals placed likewise, HSE06 was 0.18 eV off on average (13% of the gap). That passed our check. Against 9 measured levels in insulators, which are less surely assigned, HSE06 gave a value for 7, and was 0.54 eV off on average (8% of the insulator's calculated gap), mostly too low. That missed our marks, but beat predicting no change between like cases. Against 36 measured valence offsets at insulators, HSE06 was 0.73 eV off on average (36% of their size), mostly too low. That missed our marks, but beat predicting no change between like cases. HSE06's isotropic hyperfine couplings were a median of 22% from 9 measured ones. That missed our marks, but beat predicting no change between like cases. For SiO₂ on strained Si₀.₅Ge₀.₅(001), the HSE06 barrier for electrons from Si₀.₅Ge₀.₅ into amorphous SiO₂, as a mean over its interfaces, is 0.70 eV (23%) under one laboratory's measurement. On SiO₂ on strained Si₀.₅Ge₀.₅(001): The disorder of so small a cell leaves a built-in field of about 0.5 V/nm in the film, in HSE06, which shifts its levels with depth."}], "members": [{"member": "25%: a dangling bond on Si, backed by three O, with Si₀.₇₅Ge₀.₂₅", "note": "At mid-gap HSE06 has the charge 0 when bare, and −1 with the passivant. The stack was built round an H atom at this site, so a larger passivant may have less room than one that was there as the insulator grew. Bare: In r²SCAN the search found a lower electronic state for charge −1, whose energy is given without a relaxation of its own. Bare: In charge 0 the atoms ended in different forms in HSE06 and r²SCAN, so part of their difference is one of structure.", "HSE06": 4.19, "HISS": 4.05, "r²SCAN": 4.46}, {"member": "50%: a dangling bond on Si, backed by three O, with Si₀.₅Ge₀.₅", "note": "At mid-gap HSE06 has the charge 0 when bare, and −1 with the passivant. The stack was built round an H atom at this site, so a larger passivant may have less room than one that was there as the insulator grew.", "HSE06": 4.39, "HISS": 4.27, "r²SCAN": 4.65}], "agreement": {"margin": 0.05, "all methods": {"on_each_member's_sign": {"agree": 2, "disagree": 0}, "on_each_pair's_order": {"agree": 1, "disagree": 0}}, "HISS against HSE06": {"on_each_member's_sign": {"agree": 2, "disagree": 0}, "on_each_pair's_order": {"agree": 1, "disagree": 0}, "mean_difference": -0.13, "mean_absolute_difference_as_percent_of_the_mean_size": 3.0, "mean_absolute_difference_in_changes_between_members_as_percent_of_their_mean_size": 10.0}, "r²SCAN against HSE06": {"on_each_member's_sign": {"agree": 2, "disagree": 0}, "on_each_pair's_order": {"agree": 1, "disagree": 0}, "mean_difference": 0.265, "mean_absolute_difference_as_percent_of_the_mean_size": 6.2, "mean_absolute_difference_in_changes_between_members_as_percent_of_their_mean_size": 5.0}}}, {"quantity": "the energy that passivation takes up, in eV, with atoms exchanged with their elements and the Fermi level at mid-gap in the material that each member names", "methods_and_checks": [{"for": ["25%: a dangling bond on Si, backed by three O, with Si₀.₇₅Ge₀.₂₅"], "about": "Plane-wave PAW DFT, with waves that fade out about a cutoff of 510 eV and end at 561, the one k-point (¼, ¼, ¼) and 0.01 eV of Gaussian smearing. The meta-GGA r²SCAN and the screened hybrid HSE06 each relaxed all the atoms, at a fixed lattice. The learned potential PET-MAD proposed the forms. Each defect is in its lowest held charge, and a group such as OH is whole unless a note says otherwise. A layer's band edges are calculated apart, in the same functional on a k-mesh, and lined up by the potential at its inner atoms. They are the bulk material's, and lack a thin layer's confinement, though a monolayer's are those of the lone sheet. A crystal's have r²SCAN's shift from spin–orbit coupling, which nothing else has, and a glass's lie in the tails of its bands. Against 10 measured activation energies of H₂'s reaction with dangling bonds and of the H's loss, with zero-point terms, HSE06 was 0.35 eV off on average (16% of their size). That missed our marks, but beat predicting no change between like cases. The others' mean misses were: HISS 0.36 eV (17%), r²SCAN 0.39 eV (18%). At the Si and Ge of a channel, its barriers counted from H₂ in the gas were on average 0.33 eV too low (21%), and its energies to free an H atom 0.48 eV too high (18%). Some of the measured barriers count from H₂ dissolved in the oxide, which could move that first error by 0.1 eV (6%) either way. Those are all in Si, SiGe, SiC or SiO₂, and no other material's, passivant's or step's energy was checked. r²SCAN's anharmonic X–H stretches were on average 2.6% from 12 measured ones, some of them on free surfaces. That failed our check, as it did no better between like cases than predicting no change. Against 10 measured levels of dangling bonds at Si and SiC under SiO₂, HSE06 was 0.58 eV off on average (28% of the gap). That failed our check, as it did no better between like cases than predicting no change. On Si its +1/0 levels were on average 0.31 eV too low (28%), and its 0/−1 levels 0.13 eV too high (12%). On SiC those of a C adatom over a second-layer C, which may not be the measured centre, were 2.01 eV too high (62%). Against 46 measured levels of main-group defects in bulk crystals, placed in the middle of such stacks' channels, HSE06 gave a value for 43, and was 0.13 eV off on average (7% of the gap). That missed our marks, but beat predicting no change between like cases. Against 24 measured levels of transition metals placed likewise, HSE06 was 0.18 eV off on average (13% of the gap). That passed our check. Against 9 measured levels in insulators, which are less surely assigned, HSE06 gave a value for 7, and was 0.54 eV off on average (8% of the insulator's calculated gap), mostly too low. That missed our marks, but beat predicting no change between like cases. Against 36 measured valence offsets at insulators, HSE06 was 0.73 eV off on average (36% of their size), mostly too low. That missed our marks, but beat predicting no change between like cases. HSE06's isotropic hyperfine couplings were a median of 22% from 9 measured ones. That missed our marks, but beat predicting no change between like cases. On SiO₂ on strained Si₀.₇₅Ge₀.₂₅(001): The disorder of so small a cell leaves a built-in field of about 0.5 V/nm in the film, in HSE06, which shifts its levels with depth. The alloy's order has two planes of pure Si and two of half Ge in turn, which a trend with depth will follow. The three planes beside interface 2 have no Ge."}, {"for": ["50%: a dangling bond on Si, backed by three O, with Si₀.₅Ge₀.₅"], "about": "Plane-wave PAW DFT, with waves that fade out about a cutoff of 510 eV and end at 561, the one k-point (¼, ¼, ¼) and 0.01 eV of Gaussian smearing. The meta-GGA r²SCAN and the screened hybrid HSE06 each relaxed all the atoms, at a fixed lattice. The learned potential PET-MAD proposed the forms. Each defect is in its lowest held charge, and a group such as OH is whole unless a note says otherwise. A layer's band edges are calculated apart, in the same functional on a k-mesh, and lined up by the potential at its inner atoms. They are the bulk material's, and lack a thin layer's confinement, though a monolayer's are those of the lone sheet. A crystal's have r²SCAN's shift from spin–orbit coupling, which nothing else has, and a glass's lie in the tails of its bands. Against 10 measured activation energies of H₂'s reaction with dangling bonds and of the H's loss, with zero-point terms, HSE06 was 0.35 eV off on average (16% of their size). That missed our marks, but beat predicting no change between like cases. The others' mean misses were: HISS 0.36 eV (17%), r²SCAN 0.39 eV (18%). At the Si and Ge of a channel, its barriers counted from H₂ in the gas were on average 0.33 eV too low (21%), and its energies to free an H atom 0.48 eV too high (18%). Some of the measured barriers count from H₂ dissolved in the oxide, which could move that first error by 0.1 eV (6%) either way. Those are all in Si, SiGe, SiC or SiO₂, and no other material's, passivant's or step's energy was checked. r²SCAN's anharmonic X–H stretches were on average 2.6% from 12 measured ones, some of them on free surfaces. That failed our check, as it did no better between like cases than predicting no change. Against 10 measured levels of dangling bonds at Si and SiC under SiO₂, HSE06 was 0.58 eV off on average (28% of the gap). That failed our check, as it did no better between like cases than predicting no change. On Si its +1/0 levels were on average 0.31 eV too low (28%), and its 0/−1 levels 0.13 eV too high (12%). On SiC those of a C adatom over a second-layer C, which may not be the measured centre, were 2.01 eV too high (62%). Against 46 measured levels of main-group defects in bulk crystals, placed in the middle of such stacks' channels, HSE06 gave a value for 43, and was 0.13 eV off on average (7% of the gap). That missed our marks, but beat predicting no change between like cases. Against 24 measured levels of transition metals placed likewise, HSE06 was 0.18 eV off on average (13% of the gap). That passed our check. Against 9 measured levels in insulators, which are less surely assigned, HSE06 gave a value for 7, and was 0.54 eV off on average (8% of the insulator's calculated gap), mostly too low. That missed our marks, but beat predicting no change between like cases. Against 36 measured valence offsets at insulators, HSE06 was 0.73 eV off on average (36% of their size), mostly too low. That missed our marks, but beat predicting no change between like cases. HSE06's isotropic hyperfine couplings were a median of 22% from 9 measured ones. That missed our marks, but beat predicting no change between like cases. For SiO₂ on strained Si₀.₅Ge₀.₅(001), the HSE06 barrier for electrons from Si₀.₅Ge₀.₅ into amorphous SiO₂, as a mean over its interfaces, is 0.70 eV (23%) under one laboratory's measurement. On SiO₂ on strained Si₀.₅Ge₀.₅(001): The disorder of so small a cell leaves a built-in field of about 0.5 V/nm in the film, in HSE06, which shifts its levels with depth."}], "members": [{"member": "25%: a dangling bond on Si, backed by three O, with Si₀.₇₅Ge₀.₂₅", "note": "At mid-gap HSE06 has the charge 0 when bare, and −1 with the passivant. The stack was built round an H atom at this site, so a larger passivant may have less room than one that was there as the insulator grew. Bare: In r²SCAN the search found a lower electronic state for charge −1, whose energy is given without a relaxation of its own. Bare: In charge 0 the atoms ended in different forms in HSE06 and r²SCAN, so part of their difference is one of structure.", "HSE06": -1.34, "HISS": -1.36, "r²SCAN": -1.51}, {"member": "50%: a dangling bond on Si, backed by three O, with Si₀.₅Ge₀.₅", "note": "At mid-gap HSE06 has the charge 0 when bare, and −1 with the passivant. The stack was built round an H atom at this site, so a larger passivant may have less room than one that was there as the insulator grew.", "HSE06": -1.55, "HISS": -1.57, "r²SCAN": -1.7}], "agreement": {"margin": 0.05, "all methods": {"on_each_member's_sign": {"agree": 2, "disagree": 0}, "on_each_pair's_order": {"agree": 1, "disagree": 0}}, "HISS against HSE06": {"on_each_member's_sign": {"agree": 2, "disagree": 0}, "on_each_pair's_order": {"agree": 1, "disagree": 0}, "mean_difference": -0.02, "mean_absolute_difference_as_percent_of_the_mean_size": 1.4, "mean_absolute_difference_in_changes_between_members_as_percent_of_their_mean_size": 0.0}, "r²SCAN against HSE06": {"on_each_member's_sign": {"agree": 2, "disagree": 0}, "on_each_pair's_order": {"agree": 1, "disagree": 0}, "mean_difference": -0.16, "mean_absolute_difference_as_percent_of_the_mean_size": 11.1, "mean_absolute_difference_in_changes_between_members_as_percent_of_their_mean_size": 9.5}}}, {"quantity": "the level 0/−1 with the passivant, in eV over the valence edge of the material that each member names", "methods_and_checks": [{"for": ["25%: a dangling bond on Si, backed by three O, with Si₀.₇₅Ge₀.₂₅"], "about": "Plane-wave PAW DFT, with waves that fade out about a cutoff of 510 eV and end at 561, the one k-point (¼, ¼, ¼) and 0.01 eV of Gaussian smearing. The meta-GGA r²SCAN and the screened hybrid HSE06 each relaxed all the atoms, at a fixed lattice. The learned potential PET-MAD proposed the forms. Each defect is in its lowest held charge, and a group such as OH is whole unless a note says otherwise. A layer's band edges are calculated apart, in the same functional on a k-mesh, and lined up by the potential at its inner atoms. They are the bulk material's, and lack a thin layer's confinement, though a monolayer's are those of the lone sheet. A crystal's have r²SCAN's shift from spin–orbit coupling, which nothing else has, and a glass's lie in the tails of its bands. Against 10 measured activation energies of H₂'s reaction with dangling bonds and of the H's loss, with zero-point terms, HSE06 was 0.35 eV off on average (16% of their size). That missed our marks, but beat predicting no change between like cases. The others' mean misses were: HISS 0.36 eV (17%), r²SCAN 0.39 eV (18%). At the Si and Ge of a channel, its barriers counted from H₂ in the gas were on average 0.33 eV too low (21%), and its energies to free an H atom 0.48 eV too high (18%). Some of the measured barriers count from H₂ dissolved in the oxide, which could move that first error by 0.1 eV (6%) either way. Those are all in Si, SiGe, SiC or SiO₂, and no other material's, passivant's or step's energy was checked. r²SCAN's anharmonic X–H stretches were on average 2.6% from 12 measured ones, some of them on free surfaces. That failed our check, as it did no better between like cases than predicting no change. Against 10 measured levels of dangling bonds at Si and SiC under SiO₂, HSE06 was 0.58 eV off on average (28% of the gap). That failed our check, as it did no better between like cases than predicting no change. On Si its +1/0 levels were on average 0.31 eV too low (28%), and its 0/−1 levels 0.13 eV too high (12%). On SiC those of a C adatom over a second-layer C, which may not be the measured centre, were 2.01 eV too high (62%). Against 46 measured levels of main-group defects in bulk crystals, placed in the middle of such stacks' channels, HSE06 gave a value for 43, and was 0.13 eV off on average (7% of the gap). That missed our marks, but beat predicting no change between like cases. Against 24 measured levels of transition metals placed likewise, HSE06 was 0.18 eV off on average (13% of the gap). That passed our check. Against 9 measured levels in insulators, which are less surely assigned, HSE06 gave a value for 7, and was 0.54 eV off on average (8% of the insulator's calculated gap), mostly too low. That missed our marks, but beat predicting no change between like cases. Against 36 measured valence offsets at insulators, HSE06 was 0.73 eV off on average (36% of their size), mostly too low. That missed our marks, but beat predicting no change between like cases. HSE06's isotropic hyperfine couplings were a median of 22% from 9 measured ones. That missed our marks, but beat predicting no change between like cases. On SiO₂ on strained Si₀.₇₅Ge₀.₂₅(001): The disorder of so small a cell leaves a built-in field of about 0.5 V/nm in the film, in HSE06, which shifts its levels with depth. The alloy's order has two planes of pure Si and two of half Ge in turn, which a trend with depth will follow. The three planes beside interface 2 have no Ge."}, {"for": ["50%: a dangling bond on Si, backed by three O, with Si₀.₅Ge₀.₅"], "about": "Plane-wave PAW DFT, with waves that fade out about a cutoff of 510 eV and end at 561, the one k-point (¼, ¼, ¼) and 0.01 eV of Gaussian smearing. The meta-GGA r²SCAN and the screened hybrid HSE06 each relaxed all the atoms, at a fixed lattice. The learned potential PET-MAD proposed the forms. Each defect is in its lowest held charge, and a group such as OH is whole unless a note says otherwise. A layer's band edges are calculated apart, in the same functional on a k-mesh, and lined up by the potential at its inner atoms. They are the bulk material's, and lack a thin layer's confinement, though a monolayer's are those of the lone sheet. A crystal's have r²SCAN's shift from spin–orbit coupling, which nothing else has, and a glass's lie in the tails of its bands. Against 10 measured activation energies of H₂'s reaction with dangling bonds and of the H's loss, with zero-point terms, HSE06 was 0.35 eV off on average (16% of their size). That missed our marks, but beat predicting no change between like cases. The others' mean misses were: HISS 0.36 eV (17%), r²SCAN 0.39 eV (18%). At the Si and Ge of a channel, its barriers counted from H₂ in the gas were on average 0.33 eV too low (21%), and its energies to free an H atom 0.48 eV too high (18%). Some of the measured barriers count from H₂ dissolved in the oxide, which could move that first error by 0.1 eV (6%) either way. Those are all in Si, SiGe, SiC or SiO₂, and no other material's, passivant's or step's energy was checked. r²SCAN's anharmonic X–H stretches were on average 2.6% from 12 measured ones, some of them on free surfaces. That failed our check, as it did no better between like cases than predicting no change. Against 10 measured levels of dangling bonds at Si and SiC under SiO₂, HSE06 was 0.58 eV off on average (28% of the gap). That failed our check, as it did no better between like cases than predicting no change. On Si its +1/0 levels were on average 0.31 eV too low (28%), and its 0/−1 levels 0.13 eV too high (12%). On SiC those of a C adatom over a second-layer C, which may not be the measured centre, were 2.01 eV too high (62%). Against 46 measured levels of main-group defects in bulk crystals, placed in the middle of such stacks' channels, HSE06 gave a value for 43, and was 0.13 eV off on average (7% of the gap). That missed our marks, but beat predicting no change between like cases. Against 24 measured levels of transition metals placed likewise, HSE06 was 0.18 eV off on average (13% of the gap). That passed our check. Against 9 measured levels in insulators, which are less surely assigned, HSE06 gave a value for 7, and was 0.54 eV off on average (8% of the insulator's calculated gap), mostly too low. That missed our marks, but beat predicting no change between like cases. Against 36 measured valence offsets at insulators, HSE06 was 0.73 eV off on average (36% of their size), mostly too low. That missed our marks, but beat predicting no change between like cases. HSE06's isotropic hyperfine couplings were a median of 22% from 9 measured ones. That missed our marks, but beat predicting no change between like cases. For SiO₂ on strained Si₀.₅Ge₀.₅(001), the HSE06 barrier for electrons from Si₀.₅Ge₀.₅ into amorphous SiO₂, as a mean over its interfaces, is 0.70 eV (23%) under one laboratory's measurement. On SiO₂ on strained Si₀.₅Ge₀.₅(001): The disorder of so small a cell leaves a built-in field of about 0.5 V/nm in the film, in HSE06, which shifts its levels with depth."}], "members": [{"member": "25%: a dangling bond on Si, backed by three O, with Si₀.₇₅Ge₀.₂₅", "note": "The stack was built round an H atom at this site, so a larger passivant may have less room than one that was there as the insulator grew. Bare: In r²SCAN the search found a lower electronic state for charge −1, whose energy is given without a relaxation of its own. Bare: In charge 0 the atoms ended in different forms in HSE06 and r²SCAN, so part of their difference is one of structure.", "HSE06": 0.02, "HISS": 0.29, "TASK": -0.51, "r²SCAN": -0.18}, {"member": "50%: a dangling bond on Si, backed by three O, with Si₀.₅Ge₀.₅", "note": "The stack was built round an H atom at this site, so a larger passivant may have less room than one that was there as the insulator grew.", "HSE06": -0.27, "HISS": -0.01, "TASK": -0.74, "r²SCAN": -0.36}], "agreement": {"margin": 0.05, "HISS against HSE06": {"on_each_member's_sign": {"agree": 0, "disagree": 0, "too_close_to_tell": 2}, "on_each_pair's_order": {"agree": 1, "disagree": 0}, "mean_difference": 0.265, "mean_absolute_difference_as_percent_of_the_mean_size": 182.8, "mean_absolute_difference_in_changes_between_members_as_percent_of_their_mean_size": 3.4}, "TASK against HSE06": {"on_each_member's_sign": {"agree": 1, "disagree": 0, "too_close_to_tell": 1}, "on_each_pair's_order": {"agree": 1, "disagree": 0}, "mean_difference": -0.5, "mean_absolute_difference_as_percent_of_the_mean_size": 344.8, "mean_absolute_difference_in_changes_between_members_as_percent_of_their_mean_size": 20.7}, "r²SCAN against HSE06": {"on_each_member's_sign": {"agree": 1, "disagree": 0, "too_close_to_tell": 1}, "on_each_pair's_order": {"agree": 1, "disagree": 0}, "mean_difference": -0.145, "mean_absolute_difference_as_percent_of_the_mean_size": 100.0, "mean_absolute_difference_in_changes_between_members_as_percent_of_their_mean_size": 37.9}}}]}